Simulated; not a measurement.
{"formula": "Ta2V3Si", "space_group": "R-3m", "property": "orbital make-up of the electronic states", "method": {"name": "r²SCAN, with Löwdin's projections of the states", "program": "our DFT code", "known_error": "In our tests on 61 crystals, our DFT code and VASP agreed within 0.05 eV on a centre and 1 point on a share nine times in ten, but another choice of orbitals often changes a share by 10 to 60% of itself, and typically moves a centre by 0.1 eV, or by 0.3 for an early metal's d and 0.7 for a metal's p."}, "notes": ["Our DFT code projects the states on free atoms' orbitals, made orthogonal by Löwdin's method, and our own script averages over energy, so counts and shares are approximate.", "A shell's centre is the mean energy of the middle 80% of its filled states, over all its element's atoms, and its marks are the means around their 10% and 90% points. Its count includes its share of the bonds, so a formally empty shell has one too.", "Energies are from the Fermi level, and states are counted down to −17 eV. A shell may have gaps between its marks, so its centre is a mean and needn't be a level. Weight in a distant band can pull a mark far out, and the centre too.", "Densities of states are of both spins, and are converged to about 5%, except beside narrow peaks and in dips. Those at the Fermi level are averaged over about 0.1 eV, so beside a steep edge they take in its tail.", "The rest of the states lies in shells that aren't named, such as most elements' outer s, or in no orbital, as between the atoms. Most metals' empty p shells aren't projected on, so their neighbours' counts and shares take in part of that weight.", "These states are calculated without spin–orbit coupling, which would split Ta 5d."], "caution": "The crystal's structure or ground state is in some doubt; see the notes after the results.", "values": {"filled_shells": {"Ta 5d": {"electrons_per_atom": 4.1, "centre_eV": -1.78, "lower_mark_eV": -4.3, "upper_mark_eV": -0.4}, "V 3d": {"electrons_per_atom": 4.0, "centre_eV": -1.48, "lower_mark_eV": -3.6, "upper_mark_eV": -0.3}, "Si 3p": {"electrons_per_atom": 3.0, "centre_eV": -3.74, "lower_mark_eV": -5.6, "upper_mark_eV": -1.6}}, "states_at_the_fermi_level_per_eV_per_atom": 0.85, "mean_states_per_eV_per_atom_in_ranges_from_the_fermi_level": {"−1.5 to 0 eV": 1.3, "−0.3 to 0 eV": 1.1, "0 to 0.3 eV": 0.75, "0 to 1.5 eV": 0.55}, "shares_at_the_fermi_level_percent": {"V 3d": 59, "Ta 5d": 22, "Si 3p": 3, "the rest": 17}, "states_at_the_fermi_level_per_eV_per_atom_of_its_element": {"Ta 5d": 0.56, "V 3d": 0.99, "Si 3p": 0.13}}, "structure": {"cell": {"a": 4.921, "c": 12.545}, "sites": [["Ta", "6c", 0, 0, 0.3743], ["V", "9d", 0.5, 0, 0.5], ["Si", "3a", 0, 0, 0]], "relaxed_in": "r²SCAN", "starting_structure": "a calculated one from the Alexandria database"}, "ground_state": {"method": "r²SCAN", "program": "our DFT code", "energy_above_hull_meV_per_atom": 43, "magnetic_order": "none"}, "notes_on_the_results": {"notes": ["Within 1.5 eV of the Fermi level the density of states, per eV and atom and averaged over about 0.1 eV, is highest (1.65) at −1.15 eV. It stays above half of that from −2.18 to +0.03 eV, which reaches beyond those 1.5 eV. Within 1.5 eV of the Fermi level it is lowest (0.15) at +0.75 eV.", "The remaining notes are on the crystal's structure and ground state.", "Another structure of this formula, one from the Materials Project in space group P6_3/mmc, lies 7 meV per atom below the crystal."]}, "run_times": {"this_property": ["Our DFT code, r²SCAN single point with density of states (6 atoms, 9×9×9 k-mesh, 16×16×16 k-mesh for the density of states): 16 s on 16 vCPUs (Intel Xeon)."]}}